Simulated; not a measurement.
{"formula": "Ag4Ga2Al3", "space_group": "P3m1", "property": "orbital make-up of the electronic states", "method": {"name": "r²SCAN, with Löwdin's projections of the states", "program": "our DFT code", "known_error": "In our tests on 61 crystals, our DFT code and VASP agreed within 0.05 eV on a centre and 1 point on a share nine times in ten, but another choice of orbitals often changes a share by 10 to 60% of itself, and typically moves a centre by 0.1 eV, or by 0.3 for an early metal's d and 0.7 for a metal's p."}, "notes": ["Our DFT code projects the states on free atoms' orbitals, made orthogonal by Löwdin's method, and our own script averages over energy, so counts and shares are approximate.", "A shell's centre is the mean energy of the middle 80% of its filled states, over all its element's atoms, and its marks are the means around their 10% and 90% points. Its count includes its share of the bonds, so a formally empty shell has one too.", "Energies are from the Fermi level, and states are counted down to −12 eV, or −17 for Ga 4s, Ga 4p and Al 3p. A shell may have gaps between its marks, so its centre is a mean and needn't be a level. Weight in a distant band can pull a mark far out, and the centre too.", "Densities of states are of both spins, and are converged to about 5%, except beside narrow peaks and in dips. Those at the Fermi level are averaged over about 0.1 eV, so beside a steep edge they take in its tail.", "The rest of the states lies in shells that aren't named, such as most elements' outer s, or in no orbital, as between the atoms. Most metals' empty p shells aren't projected on, so their neighbours' counts and shares take in part of that weight."], "values": {"filled_shells": {"Ag 4d": {"electrons_per_atom": 9.8, "centre_eV": -5.38, "lower_mark_eV": -6.6, "upper_mark_eV": -4.0}, "Ga 4s": {"electrons_per_atom": 1.3, "centre_eV": -5.45, "lower_mark_eV": -10.0, "upper_mark_eV": -1.0}, "Ga 4p": {"electrons_per_atom": 2.0, "centre_eV": -4.19, "lower_mark_eV": -8.8, "upper_mark_eV": -0.7}, "Al 3p": {"electrons_per_atom": 2.2, "centre_eV": -4.32, "lower_mark_eV": -8.6, "upper_mark_eV": -0.7}}, "states_at_the_fermi_level_per_eV_per_atom": 0.31, "mean_states_per_eV_per_atom_in_ranges_from_the_fermi_level": {"−1.5 to 0 eV": 0.31, "−0.3 to 0 eV": 0.35, "0 to 0.3 eV": 0.28, "0 to 1.5 eV": 0.3}, "shares_at_the_fermi_level_percent": {"Al 3p": 33, "Ga 4p": 20, "Ga 4s": 8, "Ag 4d": 8, "the rest": 32}, "states_at_the_fermi_level_per_eV_per_atom_of_its_element": {"Ag 4d": 0.054, "Ga 4s": 0.12, "Ga 4p": 0.28, "Al 3p": 0.31}}, "structure": {"cell": {"a": 2.924, "c": 20.589}, "sites": [["Ag", "1a", 0, 0, 0], ["Ag", "1a", 0, 0, 0.2107], ["Ag", "1b", "1/3", "2/3", 0.3269], ["Ag", "1b", "1/3", "2/3", 0.539], ["Ga", "1a", 0, 0, 0.6524], ["Ga", "1a", 0, 0, 0.8709], ["Al", "1a", 0, 0, 0.4321], ["Al", "1b", "1/3", "2/3", 0.1053], ["Al", "1b", "1/3", "2/3", 0.7611]], "relaxed_in": "r²SCAN", "starting_structure": "a calculated one from the Alexandria database"}, "ground_state": {"method": "r²SCAN", "program": "our DFT code", "energy_above_hull_meV_per_atom": 77, "magnetic_order": "none"}, "notes_on_the_results": {"notes": ["Within 1.5 eV of the Fermi level the density of states, per eV and atom and averaged over about 0.1 eV, is highest (0.38) at +0.75 eV. Within 1.5 eV of the Fermi level it is lowest (0.23) at +1.10 eV."]}, "run_times": {"this_property": ["Our DFT code, r²SCAN single point with density of states (9 atoms, 588 k-points, 2,704-point k-mesh for the density of states): 25 s on 16 vCPUs (AMD EPYC)."]}}